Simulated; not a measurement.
{"material": "amorphous SiO₂/largely crystalline HfO₂ with an oxide layer of 50% Ge and 50% Y", "family": "dipole layers between amorphous silica and largely crystalline hafnia", "design": {"dopant": "Y", "codopant": "Ge", "share": 50}, "added_cations_1e14_per_cm2": {"Ge": 3.63, "Y": 3.63}, "method": "Learned potentials made this structure. NEP89 quenched the two films, and PET-MAD relaxed them, and then, with every mass set to 25 u, melted the middle of the stack at 5000 K, held it at 3200 K for 4.5 ps, cooled it to 1400 K in 9 ps and then to 100 K, and relaxed it. r²SCAN at 500 eV (PAW, Γ point, dipole correction) then relaxed it for up to 12 steps, towards 0.12 eV/Å. Atoms tagged 0 stayed where the potentials put them, and those tagged 2 moved as one body. The undoped stacks' and crystalline oxides' values were calculated beforehand in the DFT code, with the same PAW files. A threshold shift is the vacuum step of a blank, which is the same stack with a layer of HfO₂, less this stack's.", "check_against_measurements": "This method missed its check: for six elements, differences between mean shifts were 0.32 V off, where 0.25 was allowed and predicting no change gives 0.44. That supports a large change's direction, and not its size. The other quantities are unchecked. No measured shift was compared for Ge. Measured with Y alone, in other stacks: −0.14 V for 0.1 nm of its oxide, and −0.22 V for 0.7 nm (Zheng et al., IEEE Transactions on Electron Devices, 2022).", "limits": "There is no silicon channel, gate metal or fixed charge, and the layer was put at the interface by hand. The potentials have no explicit long-range electrostatics. PET-MAD's energies favour large dipoles more than r²SCAN's do, so it probably exaggerates differences between layers. The slab's free faces can set its gap. The melt's height is fixed by an assumed volume for each oxide, which the added thickness mostly repeats.", "note": "This is one small glass. Its step scatters from glass to glass by 0.6 to 1.2 V, depending on the layer, so only the mean of many is a prediction. A state's shares are as the DFT code divides it among the atoms, and another division would give other shares.", "zero_of_the_shifts": "The blank only adds HfO₂ to HfO₂, which should shift nothing, yet its vacuum step lies 0.26 ± 0.05 V from that of the stack with no layer, for an unknown cause. So the zero of these shifts is unsure by about that much, and those from the blank were mostly more negative than the measured ones. This layer's mean shift is negative from the blank and positive from the stack with no layer, so the calculation doesn't show which way it moves a threshold.", "threshold_shift_of_all_cells_V": {"mean": -0.162, "standard_error": 0.073, "cells": 127, "mean_from_the_stack_with_no_layer": 0.098}, "r2SCAN": {"vacuum_step_hafnia_less_silica_eV": -0.157, "slab_gap_eV": 3.727, "highest_filled_state_shares": {"Si": 0.0, "O": 0.95, "Hf": 0.04, "Ge": 0.01, "Y": 0.0}, "lowest_empty_state_shares": {"Si": 0.3, "O": 0.61, "Hf": 0.01, "Ge": 0.08, "Y": 0.01}, "threshold_shift_V": -1.369, "largest_force_left_eV_per_angstrom": 0.311, "dopants": {"Ge": {"effective_coordination_number": 3.99, "oxygen_bond_angstrom": 1.755, "share_of_its_oxygens_on_Si": 0.47, "share_of_its_oxygens_on_Hf": 0.33}, "Y": {"effective_coordination_number": 5.68, "oxygen_bond_angstrom": 2.279, "share_of_its_oxygens_on_Si": 0.19, "share_of_its_oxygens_on_Hf": 0.86}}, "Si_O_Si_bridges": 41, "oxygens_on_one_Si": 13, "O_O_bonds": 0}, "structure_from_the_learned_potentials": {"cell_angstrom": [10.5, 10.5, 29.0], "elements": "Si Si O O Si O Si O Si Si O O O O O O Si O O Si O O Si O O O O O Si O O O O Si O O Si Si O O Si O Si Si O O Si Si O O O O O O Si O O O O O O O Si O O Si O Si Si O O Si O O O Hf Hf O Hf Hf O Hf Hf O O O O O O Hf O O O O O O O O O Hf Hf O O O Hf Hf O O O Hf O O O O Hf O Hf O O Hf Hf O Hf Hf Hf Hf O O O O O Hf O Hf O O O O O Hf O O O Hf O O O Ge O O Ge Y O Y O O Ge O O O Ge Y O O Y O", "tags": "1010111100011110001000011011000000011001111000111010100111000110000100011122122211121221221112212221211211121222212111221211212111222211212111221111111111111111111111", "positions_angstrom": [[1.176, 4.081, 12.848], [3.743, 7.962, 6.131], [10.443, 4.952, 12.209], [6.683, 7.696, 8.026], [9.924, 4.702, 10.69], [1.152, 7.788, 9.474], [6.725, 6.886, 14.763], [2.745, 5.655, 9.21], [7.82, 4.75, 7.184], [2.595, 2.684, 7.46], [5.491, 1.182, 6.297], [1.596, 0.01, 13.145], [2.352, 4.297, 11.764], [7.711, 7.956, 15.433], [0.511, 8.857, 15.006], [7.615, 5.301, 8.702], [2.109, 6.927, 8.44], [10.08, 1.79, 8.296], [6.34, 6.789, 10.513], [6.416, 6.373, 8.91], [4.412, 10.348, 8.259], [3.906, 3.559, 7.779], [4.159, 0.345, 6.723], [6.62, 9.711, 9.834], [6.596, 7.092, 13.131], [9.396, 4.462, 7.02], [4.404, 2.972, 12.647], [4.593, 0.651, 10.804], [6.806, 7.455, 6.414], [1.114, 6.364, 7.308], [6.284, 1.548, 8.794], [2.072, 2.208, 8.896], [2.573, 7.153, 5.279], [4.028, 4.717, 8.9], [5.128, 5.672, 8.247], [0.404, 3.776, 9.821], [10.015, 7.667, 9.478], [6.64, 1.864, 7.228], [7.368, 5.939, 6.158], [1.633, 4.601, 14.271], [0.487, 1.022, 12.465], [8.696, 3.638, 10.852], [7.661, 9.215, 10.924], [9.496, 8.738, 6.486], [3.752, 9.564, 5.831], [1.523, 3.654, 6.787], [1.85, 9.572, 14.495], [0.589, 2.186, 9.519], [4.514, 4.024, 10.267], [0.493, 5.216, 5.091], [6.734, 4.692, 12.2], [6.892, 3.44, 6.951], [0.522, 1.175, 10.798], [9.544, 8.254, 8.047], [1.056, 6.641, 5.716], [9.703, 6.154, 9.985], [7.365, 9.534, 12.404], [9.056, 8.587, 10.496], [3.296, 7.754, 7.695], [2.926, 1.389, 6.57], [8.011, 1.134, 6.831], [0.805, 2.524, 12.961], [3.934, 4.26, 11.77], [10.473, 7.84, 5.534], [5.292, 7.533, 5.798], [9.605, 1.288, 6.802], [10.063, 10.273, 6.421], [5.44, 0.326, 9.443], [0.107, 3.94, 6.083], [7.954, 8.522, 5.944], [10.096, 2.412, 5.694], [6.032, 6.11, 12.008], [5.92, 0.724, 18.152], [5.867, 7.54, 18.218], [1.885, 4.168, 22.092], [8.605, 0.666, 23.474], [7.072, 5.917, 18.623], [4.604, 7.672, 21.899], [3.358, 0.669, 23.484], [6.019, 2.418, 22.373], [0.714, 0.636, 18.246], [2.058, 9.648, 17.75], [1.898, 2.494, 18.472], [9.856, 4.171, 21.888], [3.3, 2.385, 20.009], [9.855, 0.669, 21.892], [4.654, 2.422, 23.85], [2.997, 7.811, 17.019], [4.604, 0.672, 21.896], [0.772, 5.919, 22.374], [3.365, 6.182, 19.816], [5.13, 9.462, 16.16], [0.462, 4.02, 18.268], [9.853, 7.67, 21.889], [1.884, 7.67, 22.094], [2.469, 10.386, 15.8], [9.902, 2.421, 23.848], [7.462, 9.42, 23.898], [7.462, 5.914, 23.903], [7.74, 0.518, 13.843], [6.019, 9.419, 22.376], [0.53, 2.424, 20.251], [5.837, 5.978, 20.297], [2.212, 2.419, 23.909], [9.738, 7.753, 19.646], [9.874, 0.565, 19.765], [8.523, 7.318, 17.924], [2.213, 9.419, 23.908], [5.538, 0.766, 13.798], [3.357, 7.669, 23.486], [7.134, 0.668, 22.082], [4.604, 4.176, 21.898], [1.884, 0.669, 22.096], [8.585, 2.259, 19.43], [0.772, 2.418, 22.377], [5.805, 2.377, 20.209], [4.504, 0.652, 19.717], [0.483, 6.032, 20.109], [9.904, 9.415, 23.848], [8.608, 7.665, 23.475], [9.676, 4.095, 19.711], [7.461, 2.416, 23.897], [6.835, 2.559, 18.452], [4.613, 7.769, 19.786], [0.771, 9.418, 22.377], [7.956, 3.699, 15.718], [7.134, 4.169, 22.083], [3.29, 9.326, 19.347], [3.035, 4.195, 18.27], [0.423, 9.372, 20.327], [7.131, 7.666, 22.09], [3.357, 4.168, 23.485], [9.903, 5.916, 23.845], [8.607, 4.166, 23.473], [5.752, 4.287, 18.424], [8.626, 9.634, 19.128], [4.654, 5.919, 23.86], [7.424, 5.448, 15.071], [2.211, 5.919, 23.905], [4.286, 4.289, 19.806], [9.845, 3.363, 15.522], [8.505, 5.812, 19.976], [4.656, 9.421, 23.854], [6.017, 5.916, 22.381], [4.465, 5.742, 12.201], [9.521, 0.589, 12.935], [6.449, 2.546, 16.379], [7.645, 3.246, 12.156], [3.327, 0.923, 17.946], [5.193, 6.831, 15.32], [0.923, 4.035, 15.811], [7.134, 9.258, 17.359], [8.155, 4.232, 17.758], [1.796, 6.008, 18.281], [7.863, 0.141, 15.68], [0.649, 5.72, 16.343], [5.204, 1.471, 12.245], [3.105, 8.514, 14.22], [7.857, 2.689, 13.81], [0.574, 8.07, 18.046], [4.074, 8.137, 15.664], [9.891, 7.451, 16.119], [5.689, 9.478, 20.306], [1.964, 2.779, 16.39], [4.634, 1.043, 16.118], [6.846, 1.783, 11.615]]}, "structure_after_r2SCAN": {"cell_angstrom": [10.5, 10.5, 29.0], "elements": "Si Si O O Si O Si O Si Si O O O O O O Si O O Si O O Si O O O O O Si O O O O Si O O Si Si O O Si O Si Si O O Si Si O O O O O O Si O O O O O O O Si O O Si O Si Si O O Si O O O Hf Hf O Hf Hf O Hf Hf O O O O O O Hf O O O O O O O O O Hf Hf O O O Hf Hf O O O Hf O O O O Hf O Hf O O Hf Hf O Hf Hf Hf Hf O O O O O Hf O Hf O O O O O Hf O O O Hf O O O Ge O O Ge Y O Y O O Ge O O O Ge Y O O Y O", "tags": "1010111100011110001000011011000000011001111000111010100111000110000100011122122211121221221112212221211211121222212111221211212111222211212111221111111111111111111111", "positions_angstrom": [[1.222, 4.476, 12.712], [3.743, 7.962, 6.131], [10.536, 5.323, 11.998], [6.683, 7.696, 8.026], [9.922, 4.899, 10.571], [1.196, 7.844, 9.46], [6.804, 7.893, 14.461], [2.739, 5.65, 9.19], [7.82, 4.75, 7.184], [2.595, 2.684, 7.46], [5.491, 1.182, 6.297], [1.787, 0.572, 13.053], [2.398, 4.42, 11.609], [7.735, 9.191, 14.696], [0.555, 9.407, 14.681], [7.615, 5.301, 8.702], [2.109, 6.927, 8.44], [10.08, 1.79, 8.296], [6.319, 6.697, 10.491], [6.416, 6.373, 8.91], [4.412, 10.348, 8.259], [3.906, 3.559, 7.779], [4.159, 0.345, 6.723], [6.687, 9.71, 9.721], [6.41, 7.659, 12.878], [9.396, 4.462, 7.02], [4.325, 3.007, 12.676], [4.741, 0.652, 10.855], [6.806, 7.455, 6.414], [1.114, 6.364, 7.308], [6.284, 1.548, 8.794], [2.072, 2.208, 8.896], [2.573, 7.153, 5.279], [4.028, 4.717, 8.9], [5.128, 5.672, 8.247], [0.34, 3.92, 9.674], [10.056, 7.805, 9.488], [6.64, 1.864, 7.228], [7.368, 5.939, 6.158], [1.776, 5.21, 13.991], [0.515, 1.439, 12.515], [8.656, 3.942, 10.838], [7.805, 9.547, 10.846], [9.496, 8.738, 6.486], [3.752, 9.564, 5.831], [1.523, 3.654, 6.787], [1.928, 10.159, 14.418], [0.569, 2.321, 9.49], [4.565, 4.066, 10.268], [0.493, 5.216, 5.091], [7.089, 5.181, 12.694], [6.892, 3.44, 6.951], [0.434, 1.461, 10.849], [9.544, 8.254, 8.047], [1.056, 6.641, 5.716], [9.629, 6.314, 9.857], [7.505, 10.219, 12.185], [9.174, 8.803, 10.496], [3.296, 7.754, 7.695], [2.926, 1.389, 6.57], [8.011, 1.134, 6.831], [0.715, 2.978, 12.954], [3.968, 4.301, 11.763], [10.473, 7.84, 5.534], [5.292, 7.533, 5.798], [9.605, 1.288, 6.802], [10.063, 10.273, 6.421], [5.466, 0.315, 9.438], [0.107, 3.94, 6.083], [7.954, 8.522, 5.944], [10.096, 2.412, 5.694], [6.08, 6.316, 12.065], [5.858, 1.839, 17.822], [5.838, 8.495, 17.886], [1.952, 5.204, 21.699], [8.672, 1.703, 23.081], [7.059, 6.914, 18.222], [4.671, 8.709, 21.506], [3.425, 1.705, 23.091], [6.086, 3.455, 21.98], [0.656, 1.676, 17.914], [1.926, 10.59, 17.735], [1.914, 3.47, 18.17], [9.923, 5.207, 21.495], [3.32, 3.412, 19.707], [9.922, 1.706, 21.499], [4.721, 3.458, 23.457], [3.228, 8.719, 17.168], [4.671, 1.709, 21.503], [0.839, 6.955, 21.981], [3.364, 7.128, 19.546], [5.157, 10.452, 16.13], [0.455, 5.001, 17.856], [9.92, 8.706, 21.496], [1.952, 8.707, 21.701], [2.354, 11.052, 15.735], [9.97, 3.458, 23.455], [7.53, 10.456, 23.505], [7.529, 6.951, 23.51], [7.927, 0.78, 14.125], [6.086, 10.455, 21.983], [0.552, 3.457, 19.88], [5.872, 6.98, 19.908], [2.279, 3.455, 23.516], [9.751, 8.748, 19.305], [9.854, 1.615, 19.431], [8.46, 8.401, 17.582], [2.28, 10.456, 23.515], [5.794, 1.097, 13.799], [3.424, 8.705, 23.092], [7.201, 1.705, 21.689], [4.671, 5.213, 21.505], [1.951, 1.705, 21.702], [8.597, 3.271, 19.044], [0.839, 3.455, 21.984], [5.849, 3.46, 19.827], [4.505, 1.689, 19.4], [0.503, 7.003, 19.749], [9.971, 10.451, 23.455], [8.675, 8.702, 23.082], [9.71, 5.113, 19.343], [7.528, 3.453, 23.504], [6.848, 3.618, 18.031], [4.536, 8.752, 19.394], [0.838, 10.454, 21.984], [7.938, 4.676, 15.26], [7.202, 5.205, 21.69], [3.273, 10.404, 19.251], [3.054, 5.165, 17.913], [0.575, 10.401, 19.858], [7.198, 8.703, 21.697], [3.424, 5.205, 23.092], [9.97, 6.952, 23.452], [8.674, 5.202, 23.08], [5.742, 5.313, 18.005], [8.628, 10.567, 19.12], [4.721, 6.956, 23.467], [7.806, 6.692, 14.98], [2.278, 6.956, 23.512], [4.326, 5.282, 19.448], [9.832, 4.439, 15.149], [8.528, 6.799, 19.549], [4.723, 10.458, 23.461], [6.084, 6.953, 21.988], [4.597, 5.709, 12.275], [9.651, 0.912, 13.131], [6.41, 3.557, 15.968], [7.666, 3.574, 12.189], [3.275, 1.879, 17.693], [5.416, 7.778, 15.292], [0.957, 4.944, 15.56], [7.044, 10.355, 17.561], [8.146, 5.205, 17.298], [1.829, 6.969, 17.952], [8.116, 0.968, 16.003], [0.81, 6.67, 15.953], [5.345, 1.625, 12.212], [3.251, 9.175, 14.288], [7.983, 2.994, 13.787], [0.541, 8.971, 17.682], [4.245, 9.016, 15.744], [9.768, 8.211, 15.772], [5.777, 10.477, 19.823], [1.947, 3.626, 16.11], [4.567, 1.989, 15.862], [6.685, 2.401, 11.396]]}, "run_times": ["melt and quench of 2 cells with the learned potential PET-MAD, 64 runs (166 atoms): 2,985 to 5,822 s each on 4 vCPUs (AMD EPYC, Intel Xeon).", "r²SCAN relaxation, 128 runs (166 atoms): 103 to 894 s each on 16 vCPUs (AMD EPYC, Intel Xeon).", "HSE06 single point, 4 runs (166 atoms): 470 to 863 s each on 16 vCPUs (AMD EPYC, Intel Xeon)."]}